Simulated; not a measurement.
{"formula": "VPd12Bi3", "space_group": "P4/mmm", "property": "electric field gradients and quadrupole couplings", "method": {"name": "r²SCAN", "program": "dft", "known_error": "In our tests on 74 crystals, none a known magnet or with a U, 83 quadrupole couplings lay typically 10% from the measured ones, but small ones can be far off, and in four salts with nearly degenerate d orbitals Fe's Mössbauer splittings were mostly 1.6 to 3 times too large."}, "notes": ["Spin–orbit coupling is left out, which can move the gradients at and beside Bi. In our tests it moved some heavy elements' by next to nothing, and Bi's in Bi₂Se₃ by over half.", "The gradients are those of the magnetic state, whose order, uneven filling of the orbitals or slight distortion can give a site a gradient or an asymmetry that the structure's symmetry forbids.", "The remaining notes are on the crystal's structure and ground state.", "r²SCAN can give a metal moments that are too large, or that the real one lacks, and can choose the wrong order."], "caution": "Some of these results are doubtful; see the notes after them.", "values": {"sites": null}, "structure": {"cell": {"a": 4.05, "c": 16.193}, "sites": [["V", "1a", 0, 0, 0], ["Pd", "1c", 0.5, 0.5, 0], ["Pd", "1d", 0.5, 0.5, 0.5], ["Pd", "2h", 0.5, 0.5, 0.2461], ["Pd", "4i", 0, 0.5, 0.1139], ["Pd", "4i", 0, 0.5, 0.372], ["Bi", "1b", 0, 0, 0.5], ["Bi", "2g", 0, 0, 0.2403]], "relaxed_in": "r²SCAN", "starting_structure": "a calculated one from the Alexandria database"}, "ground_state": {"method": "r²SCAN", "program": "dft", "energy_above_hull_meV_per_atom": 21, "magnetic_order": "ferromagnetic", "kind_of_order_is_decided_in_this_method": false}, "notes_on_the_results": {"notes": ["The gradients are for atoms at rest. Vzz is the tensor's principal value of largest size, in 10²¹ V/m², and η its asymmetry. C_Q is the size of eQVzz/h, for ²⁰⁹Bi, which has spin 9/2 and Q = −422 mb (arXiv:2503.19488). A site's number counts its element's sites in the structure's order. None is given as a value, since a gradient at Bi didn't settle.", "The gradient at Bi1 didn't settle, since its Vzz of about +0.62 changes by 0.39 on a coarser mesh of k-points.", "The gradient at Bi2 didn't settle, since its Vzz of about +1.30 changes by 0.40 on a coarser mesh of k-points.", "Vzz at other sites: V −1.23, Pd1 −4.09, Pd2 −8.87, Pd3 −8.97, Pd4 −7.08, Pd5 −8.18.", "At another element's site that isn't called unsure, a coarser mesh of k-points may change the gradient by up to a quarter, or by 0.04 × 10²¹ V/m² where it is small.", "The remaining notes are on the crystal's structure and ground state.", "The magnetic order is undecided, since the lowest states are too close to rank with confidence.", "Spin–orbit coupling takes the ground state's density of states at the Fermi level from 0.52 to 0.65 per eV per atom."]}, "run_times": {"this_property": ["r²SCAN single point with electric field gradients, 2 runs (16 atoms, spin-polarised, 800 eV cutoff): 95 s (726 k-points) and 2.1 min (324 k-points) on 16 vCPUs."]}}